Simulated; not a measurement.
{"formula": "SrCu2S2", "space_group": "Pnma", "property": "lattice thermal conductivity", "of": {"temperature_K": 600}, "method": {"name": "the phonons' Boltzmann equation with three-phonon, four-phonon and isotope scattering, and wave-like tunnelling between branches, on forces from r²SCAN", "program": "Our DFT code, phono3py 4.13 and FourPhonon 1.3, with our own scripts for the force constants", "known_error": "In our tests near 300 K, some in PBEsol, crystals that were too anharmonic for this method or had imaginary modes came out at 0.3 to 4 times the measured value."}, "notes": ["The crystal is taken as perfectly ordered, and any mixing of its elements on one kind of site, as in a solid solution, would usually lower the conductivity, and greatly if their masses differ widely.", "An element's sites are numbered in the order in which the structure lists them.", "Wavevectors q are in the reciprocal axes of the conventional cell.", "The remaining notes are on the crystal's structure and ground state.", "r²SCAN puts Cu's and Ag's filled d levels too high, so such a compound's gap is typically 0.6 to 1.1 eV too narrow, and can close."], "caution": "Some of these results are doubtful; see the notes after them.", "values": {"conductivity_W_per_m_K": null}, "structure": {"cell": {"a": 9.212, "b": 3.893, "c": 10.034}, "sites": [["Sr", "4c", 0.249, 0.25, 0.1843], ["Cu", "4c", 0.0536, 0.25, 0.9005], ["Cu", "4c", 0.0757, 0.25, 0.4557], ["S", "4c", 0.3298, 0.25, 0.4692], ["S", "4c", 0.4812, 0.25, 0.8228]], "relaxed_in": "r²SCAN", "starting_structure": "a calculated one from the Open Quantum Materials Database"}, "ground_state": {"method": "r²SCAN", "program": "our DFT code", "energy_above_hull_meV_per_atom": 12, "magnetic_order": "none"}, "notes_on_the_results": {"notes": ["The conductivity isn't settled, since in displacements as large as thermal motion's at 600 K the cubic forces are 35.4% of the harmonic ones, and we trust force constants of the lattice at rest only up to 30%. The fitted force constants give no imaginary phonon.", "Its phonons' widths are on average 15.1% of their frequencies, counting none as over 100%, where we trust this perturbation theory only up to 8%. The solution itself came to 0.68 W/(m K), as a mean over directions. That and the figures below may be far off, and count as no values. In our tests, crystals that were too anharmonic mostly came out at 0.4 to 0.9 times their measured conductivities, but CuI at 4 times. The force constants were fitted to the forces in 70 randomly displaced supercells, with Born charges found by perturbation theory in our DFT code with r²SCAN.", "By direction, the solution came to 0.62 W/(m K) along a, 0.76 along b and 0.66 along c.", "The heat capacity is 2.27 MJ/(m³ K). In displacements as large as classical thermal motion's, the cubic forces are 35% of the harmonic ones. The strongest bonds set that figure, which says little of a loosely held atom. Over all the modes, most of which carry little heat, the phonons' widths are on average 15.1% of their frequencies. Four-phonon collisions make 26% of the scattering of those that carry the heat.", "Half of the heat is carried by phonons below 38 cm⁻¹, and nine tenths below 119, in a spectrum that reaches 323. Half is carried by free paths of over 9.6 nm, in modes that hold 0.32% of the heat capacity. Half is carried by phonons that are faster than 2.3 km/s, and half by those that live longer than 2.8 ps. These medians follow whichever modes still carry the heat, so more scattering can raise them.", "By frequency, in steps of 20 cm⁻¹ from zero, the shares of the heat are 12, 41, 21, 9, 3, 3, 3, 1, 0 and 1%, with 5% above 200. By branch, counted from the lowest at each wavevector, the first 6 carry 23, 23, 26, 4, 1 and 1%, and the other 54 together 22%.", "These are the 8 modes with the largest shares of the heat on this mesh of 325 wavevectors, each with its number of equivalent wavevectors, its frequency, speed and lifetime, and their joint share: branch 3 at q = (1/5, 0, 0), ×2, 33 cm⁻¹, 4.3 km/s, 10 ps, 6.6%; branch 3 at q = (0, 0, 1/5), ×2, 35 cm⁻¹, 5.0 km/s, 7.3 ps, 5.5%; branch 3 at q = (0, 1/13, 0), ×2, 33 cm⁻¹, 4.8 km/s, 5.8 ps, 4.0%; branch 3 at q = (1/5, 0, 1/5), ×4, 48 cm⁻¹, 4.5 km/s, 3.3 ps, 3.8%; branch 2 at q = (0, 1/13, 0), ×2, 17 cm⁻¹, 2.6 km/s, 13 ps, 2.6%; branch 1 at q = (0, 1/13, 0), ×2, 16 cm⁻¹, 2.4 km/s, 15 ps, 2.6%; branch 3 at q = (1/5, 1/13, 0), ×4, 46 cm⁻¹, 4.2 km/s, 2.5 ps, 2.4%; branch 3 at q = (0, 1/13, 1/5), ×4, 44 cm⁻¹, 4.2 km/s, 2.6 ps, 2.4%. The modes nearest Γ also stand for the longer waves that the mesh misses, so their shares, and those of the lowest frequencies, depend on the mesh. The four-phonon rates are sampled at random, so the lifetime and share of a mode that is scattered mostly that way can be far off.", "It would be 26% higher without four-phonon scattering, the same with one isotope of each element, and the same by relaxation times, which treat every collision as resisting the flow. Tunnelling between modes gives 39% of it, or 0.26 W/(m K), which is left out of the shares of the heat above. Our own correction for the longest sound waves, which phono3py's mesh samples poorly, gives 12% of the conductivity. In grains of 100 nm, whose walls scatter every phonon, it is 0.62 W/(m K), or 91% as much. That includes 0.26 W/(m K) of tunnelling, which was calculated again with the walls' scattering added to the modes' widths. Of the heat in those grains, tunnelling aside, half is carried below 42 cm⁻¹ and nine tenths below 129, and the lowest three branches carry 68%. With tunnelling, the conductivity within such a grain is 0.56 W/(m K) along a, 0.70 along b and 0.61 along c. Tunnelling isn't calculated again for the mean values without four-phonon scattering and with one isotope of each element, but is held at 0.26 W/(m K).", "By the fitted force constants, the lowest optical mode at Γ is 51 cm⁻¹, moving the atoms mostly along b, with 79% of its kinetic energy on Cu (70% on Cu2) and 13% on Sr; and the lowest mode of the waves that double the cell, at q = (0, 0, 1/2), is 36 cm⁻¹, moving the atoms mostly along b, with 57% of its kinetic energy on Cu (36% on Cu2 and 21% on Cu1), 25% on Sr and 18% on S. Under 40 cm⁻¹ the fit can be off by tens of cm⁻¹, and can hide a weak instability. A mode can be low because its atoms are heavy, so these shares needn't show which atom is held most loosely.", "At 600 K its phonons are strongly damped. Heat then also shifts their frequencies, which is left out, and can change the value by a third or more.", "A separate calculation of its harmonic spectrum, by frozen waves, found no imaginary mode at its own wavevectors.", "The remaining notes are on the crystal's structure and ground state.", "An estimate puts this formula's other structure higher. It rests on a stored DFT result in VASP's r²SCAN+rVV10, shifted by a fit to the scale of our DFT code's r²SCAN. Only the shift depends on a structure that a learned potential relaxed."]}, "run_times": {"this_property": ["Drawing of randomly displaced supercells: 2 s on 4 vCPUs (AMD EPYC).", "Our DFT code, r²SCAN single point, 74 runs: from 16 s (60 atoms, 2×2×2 k-mesh) to 97 s (100 atoms, 18 k-points) on 16 vCPUs (AMD EPYC), summing to 38 min.", "Our DFT code, r²SCAN DFPT permittivity and Born charges with their ground state (20 atoms, 72 k-points, further k-points of its own for the field's response): 85 s on 16 vCPUs (AMD EPYC).", "phono3py and FourPhonon, phonon Boltzmann transport with three-phonon scattering and randomly sampled four-phonon processes, after a fit of force constants to given forces (20 atoms, 325 three-phonon q-points): 3.0 min on 16 vCPUs (AMD EPYC).", "Together these used 11 vCPU-hours."]}}